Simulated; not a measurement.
{"material": "amorphous Si₄O₅N₂", "defect": "Fe in place of Si", "method": "These results are calculated by density functional theory, in the hybrid HSE06 unless a key names another functional. The film is modelled by 6 periodic cells, with no surface, which were chosen from 32 for a low energy, a wide gap and few dangling bonds. First learned NEP potentials quenched them from the melt at about 4 K/ps and a chosen density, with springs against gas molecules, and the learned PET-MAD-S 1.6 annealed those. r²SCAN then aged each by keeping whichever of over 100 local disturbances lowered it, and r²SCAN+rVV10 relaxed it to zero stress. Plain r²SCAN then relaxed its atoms once more. Each site is a random Si atom of a cell. The film only relaxes about the defect, and isn't melted or annealed with it, so an impurity that was there during growth may be bonded otherwise. Our plane-wave PAW DFT code relaxed each charge at fixed volume and spin, first in r²SCAN (500 eV) from distorted starts and from the neighbouring charges' structures, and then in HSE06 (450 eV) from the best of those, at the k-point (¼, ¼, ¼), with Γ too for the band edges. Spin–orbit coupling and zero-point motion are left out. Charged cells have Kumagai and Oba's correction, and vertical levels that of Gake et al., both in our own code, with the film's dielectric constants from perturbation theory in r²SCAN, at Γ in one to three of its cells.", "known_error": "In our tests, mostly on vacancies, H and main-group guests in oxides and nitrides, a site's thermodynamic level in HSE06 moved by 0.05 eV in VASP at the same structures (root mean square), by 0.2 in a cell four times as large, and by 0.2 with 60% more starts, which moved a mean of six sites by 0.1. Most hardly moved, and a few by 1 eV or more. Those starts moved HSE06's vertical levels by 0.4 eV, and formation energies in both HSE06 and r²SCAN by 0.2, apart from two sites in Si₃N₄. Where we compared them, HSE06's gaps of such cells lay from about 1.5 eV under measured ones (SiO₂ and AlN) to about 1 over (Nb₂O₅), so whether a level near an edge is in a real film's gap isn't settled.", "check_against_measurements": "We found no measured level of an identified defect in an amorphous nitride. In HSE06, eleven vertical levels in amorphous oxides were 0.9 eV from measured absorption, photoemission and detrapping energies (root mean square), which misses our bar of 0.6, though an absorption also has the attraction that these leave out. The error in a change was 1.2 eV, against 2.1 for predicting none. HSE06's thermodynamic levels in two silicate glasses failed against redox potentials in melts: under 80% of pairs were in order, and changes were worse than predicting none. A melt compensates each charge and these cells don't, and the errors follow the defect's charge, by about 1 eV for each unit.", "warnings": ["Some of these results are doubtful; see the notes after them."], "definitions": "A level is the Fermi level at which two relaxed charges are equal in energy, whatever barrier lies between them. A vertical level keeps the atoms of its first charge, and has no attraction between electron and hole. Each method's edges are its own highest filled and lowest empty levels of the same cell with nothing added. They can be tail states, and they and the film's own traps can lie on the miscoordinated atoms that a fast quench leaves. U is the level at which a charge gains an electron less that at which it loses one. It is given only at sites where every carrier is on or beside the defect, and the spin on the Fe changes in both steps with no bond between anions made or broken, so its mean needn't be the difference of the mean levels. A carrier counts as spread if under about half of it lies in a sphere of 15 atoms' volume. So small a cell can't hold a shallow, hydrogen-like state. A state with no unpaired electron is spin-restricted. Each method has its own state of each charge, which is the lowest that it found, except that one with a spread carrier has to be 0.7 eV lower to count, and one with a carrier trapped elsewhere 0.5 eV. Charges that weren't tried can be lower, as the film itself can trap further carriers. A bond is any contact within 0.45 Å of the covalent radii's sum that no third atom bridges at over 80°. Formation energies have the Fermi level at the method's own valence edge, and exchange atoms with bcc Fe and Si. They leave out what the glass itself gained, where undoing the defect shows a gain. If the Fe held all the change, its formal valence would be the charge plus 4. An atom's spin or share is that in its Voronoi cell.", "charges_tried": ["+1", "0", "−1", "−2"], "charges_left_out_as_too_large_for_the_cell": ["−3"], "site": "1 of 6", "place_angstrom": [7.03, 1.47, 8.54], "bonds_of_the_Si_that_was_there_in_r2scan": "O at 1.60, O at 1.62, O at 1.62, N at 1.72 Å", "the_host_cells_atoms_by_number_of_bonds_in_r2scan": {"N": {"3": 20}, "O": {"2": 50}, "Si": {"4": 40}}, "structure_before_relaxing_made_from_the_r2scan_host": {"lattice_angstrom": [[11.574, -0.04, 0.203], [-0.044, 11.236, -0.075], [0.204, -0.074, 11.599]], "positions_angstrom": {"N1": [2.67, 6.9, 1.96], "N2": [1.54, 3.91, 9.04], "N3": [3.67, 4.65, 10.01], "N4": [10.98, 0.37, 2.3], "N5": [0.62, 5.3, 3.11], "N6": [0.27, 7.25, 7.81], "N7": [1.15, 5.14, 0.28], "N8": [6.5, 8.74, 4.16], "N9": [10.29, 5.96, 1.54], "N10": [2.75, 3.07, 4.61], "N11": [1.92, 1.65, 2.44], "N12": [7.87, 10.14, 11.27], "N13": [1.7, 2.28, 6.72], "N14": [1.36, 7.11, 5.52], "N15": [8.42, 1.54, 7.54], "N16": [3.26, 4.47, 2.18], "N17": [1.49, 9.8, 2.0], "N18": [11.43, 2.34, 4.51], "N19": [8.1, 7.32, 2.9], "N20": [2.43, 0.16, 0.03], "O21": [5.03, 6.6, 9.18], "O22": [5.14, 10.23, 11.0], "O23": [9.09, 9.21, 4.62], "O24": [10.49, 8.68, 2.41], "O25": [7.11, 7.86, 7.9], "O26": [2.79, 9.64, 9.6], "O27": [0.71, 4.52, 5.67], "O28": [4.56, 1.7, 6.12], "O29": [4.95, 10.43, 5.58], "O30": [8.1, 6.98, 5.73], "O31": [11.71, 1.29, 11.48], "O32": [6.52, 8.1, 10.41], "O33": [8.93, 1.25, 0.52], "O34": [4.67, 2.24, 2.72], "O35": [6.33, 2.94, 8.44], "O36": [5.36, 6.6, 2.75], "O37": [9.65, 4.29, 3.81], "O38": [0.66, 7.75, 0.39], "O39": [8.67, 1.97, 4.79], "O40": [6.57, 4.82, 10.17], "O41": [9.39, 6.57, 8.12], "O42": [7.19, 5.27, 7.56], "O43": [3.96, 11.08, 2.03], "O44": [6.07, 8.76, 1.37], "O45": [10.72, 8.95, 6.55], "O46": [6.19, 0.11, 3.42], "O47": [8.95, 7.99, 0.44], "O48": [11.11, 3.14, 2.02], "O49": [4.96, 9.07, 8.33], "O50": [9.83, 3.55, 6.44], "O51": [6.29, 0.99, 0.99], "O52": [2.81, 6.11, 7.8], "O53": [3.79, 3.86, 7.25], "O54": [8.78, 3.76, 8.95], "O55": [-0.03, 10.13, 4.14], "O56": [10.63, 6.48, 5.3], "O57": [3.46, 11.07, 7.55], "O58": [9.87, 8.58, 9.67], "O59": [10.29, 10.28, -0.01], "O60": [2.61, 8.63, 7.2], "O61": [1.62, 1.22, 9.22], "O62": [2.36, 2.65, 11.34], "O63": [7.38, 11.01, 5.55], "O64": [10.97, 2.32, 8.45], "O65": [6.02, 0.39, 7.92], "O66": [7.38, 1.24, 10.1], "O67": [10.99, 6.29, 10.4], "O68": [3.18, 8.76, 0.27], "O69": [9.99, 0.11, 6.04], "O70": [4.81, 6.0, 0.34], "Si71": [4.82, 0.29, 6.83], "Si72": [9.46, 7.47, 1.89], "Si73": [10.55, 7.19, 9.12], "Si74": [10.32, 9.93, 5.36], "Si75": [7.99, 6.66, 7.31], "Si76": [7.72, 0.6, 11.55], "Si77": [11.48, 6.28, 0.26], "Si78": [3.31, 2.71, 6.21], "Si79": [10.71, 4.64, 2.61], "Si80": [1.83, 5.39, 1.9], "Si81": [1.97, 8.3, 1.23], "Si82": [9.33, 9.21, 11.08], "Si83": [0.55, 5.83, 4.74], "Si84": [4.16, 6.0, 1.83], "Si85": [5.09, 5.49, 10.39], "Si86": [9.56, 2.81, 7.87], "Si87": [7.22, 4.23, 8.8], "Si88": [0.19, 1.89, 2.67], "Si89": [10.39, 0.54, 0.69], "Si90": [3.44, 9.58, 8.15], "Si91": [3.52, 10.02, 10.98], "Si92": [2.18, 4.1, 10.68], "Si93": [6.43, 7.84, 2.67], "Si94": [6.4, 9.29, 11.47], "Si95": [2.42, 0.09, 1.76], "Si96": [11.45, 9.98, 2.73], "Si97": [1.88, 7.21, 7.16], "Si98": [5.89, 7.92, 8.93], "Si99": [1.03, 2.44, 8.3], "Si100": [5.31, 0.81, 2.28], "Si101": [11.34, 7.48, 6.39], "Si102": [2.99, 4.64, 8.42], "Si103": [8.55, 0.85, 5.99], "Si104": [1.13, 3.0, 5.26], "Si105": [1.7, 1.26, 10.84], "Si106": [8.04, 8.01, 4.49], "Si107": [6.23, 10.35, 4.61], "Si108": [3.19, 2.88, 2.95], "Si109": [9.87, 3.07, 4.88], "Fe110": [7.03, 1.47, 8.54]}}, "gap_in_hse06_ev": 5.95, "gap_in_r2scan_ev": 4.99, "levels": [{"charges": "+1/0", "above_valence_edge_in_hse06_ev": -0.23, "below_conduction_edge_in_hse06_ev": 6.18, "above_valence_edge_in_r2scan_ev": -0.18, "notes_on_hse06": ["Here it lies below the valence edge, so charge +1 is at best metastable."]}, {"charges": "0/−1", "above_valence_edge_in_hse06_ev": 1.35, "below_conduction_edge_in_hse06_ev": 4.6, "above_valence_edge_in_r2scan_ev": 1.17}, {"charges": "−1/−2", "above_valence_edge_in_hse06_ev": 5.3, "below_conduction_edge_in_hse06_ev": 0.65, "above_valence_edge_in_r2scan_ev": 4.92}], "vertical_levels": [{"from_charge": "+1", "to_charge": "0", "above_valence_edge_in_hse06_ev": 0.89, "below_conduction_edge_in_hse06_ev": 5.06}, {"from_charge": "0", "to_charge": "−1", "above_valence_edge_in_hse06_ev": 2.53, "below_conduction_edge_in_hse06_ev": 3.41}, {"from_charge": "−1", "to_charge": "0", "above_valence_edge_in_hse06_ev": 0.34, "below_conduction_edge_in_hse06_ev": 5.61}, {"from_charge": "−1", "to_charge": "−2", "above_valence_edge_in_hse06_ev": 6.41, "below_conduction_edge_in_hse06_ev": -0.46, "notes_on_hse06": ["Here it lies within the conduction band."]}, {"from_charge": "−2", "to_charge": "−1", "above_valence_edge_in_hse06_ev": 4.17, "below_conduction_edge_in_hse06_ev": 1.78}], "u_by_charge_in_hse06_ev": {"0": 1.58, "−1": 3.95}, "states_in_hse06": [{"charge": "+1", "unpaired_electrons": 3, "carriers": "on or beside the defect", "formation_energy_in_r2scan_ev": 6.16, "correction_included_in_hse06_ev": 0.4, "bonds_of_the_added_Fe": "O at 1.69, O at 1.72, O at 1.73, N at 1.91 Å", "atoms_with_most_spin": [{"atom": "Fe110", "spin": 3.2}, {"atom": "N15", "spin": -0.61, "from_the_added_atom_angstrom": 1.9, "bonds": "Si at 1.78, Si at 1.81, Fe at 1.91 Å"}, {"atom": "O66", "spin": 0.24, "from_the_added_atom_angstrom": 1.7, "bonds": "Si at 1.64, Fe at 1.72 Å"}, {"atom": "O35", "spin": 0.12, "from_the_added_atom_angstrom": 1.7, "bonds": "Si at 1.66, Fe at 1.73 Å"}], "other_minima": [{"uncorrected_energy_over_this_in_hse06_ev": -0.22, "unpaired_electrons": 3, "carriers": "some trapped elsewhere in the film"}, {"uncorrected_energy_over_this_in_hse06_ev": -0.19, "unpaired_electrons": 5, "carriers": "some trapped elsewhere in the film"}, {"uncorrected_energy_over_this_in_hse06_ev": 0.07, "unpaired_electrons": 5}], "unpaired_electrons_tried_in_either_method": [1, 3, 5], "starts": {"HSE06": 6, "r²SCAN": 17}, "largest_force_ev_per_angstrom": 0.044, "relaxed_positions_of_atoms_that_moved_over_0.15_angstrom": {"N15": [8.52, 1.41, 7.53], "O29": [4.87, 10.42, 5.44], "O33": [8.97, 1.25, 0.69], "O35": [6.34, 2.88, 8.27], "O65": [6.0, 0.3, 7.74], "O66": [7.5, 1.48, 10.29], "Si71": [4.72, 0.26, 6.68], "Si76": [7.77, 0.65, 11.68], "Fe110": [6.98, 1.32, 8.66]}}, {"charge": "0", "unpaired_electrons": 4, "carriers": "on or beside the defect", "lowest_of_the_charges_tried_at_fermi_levels": "below 1.35 eV", "formation_energy_in_r2scan_ev": 5.97, "bonds_of_the_added_Fe": "O at 1.78, O at 1.80, O at 1.80, N at 1.92 Å", "atoms_with_most_spin": [{"atom": "Fe110", "spin": 4.03}, {"atom": "N15", "spin": -0.57, "from_the_added_atom_angstrom": 1.9, "bonds": "Si at 1.75, Si at 1.77, Fe at 1.92 Å"}, {"atom": "O65", "spin": 0.21, "from_the_added_atom_angstrom": 1.8, "bonds": "Si at 1.59, Fe at 1.78 Å"}, {"atom": "O66", "spin": 0.2, "from_the_added_atom_angstrom": 1.8, "bonds": "Si at 1.59, Fe at 1.80 Å"}], "unpaired_electrons_tried_in_either_method": [0, 2, 4], "starts": {"HSE06": 1, "r²SCAN": 13}, "largest_force_ev_per_angstrom": 0.014, "relaxed_positions_of_atoms_that_moved_over_0.15_angstrom": {"N15": [8.55, 1.47, 7.5], "O33": [8.96, 1.21, 0.77], "O35": [6.4, 2.96, 8.1], "O40": [6.54, 4.68, 10.08], "O49": [4.83, 9.0, 8.34], "O57": [3.34, 11.02, 7.45], "O60": [2.47, 8.62, 7.27], "O65": [5.92, 0.17, 7.85], "O66": [7.49, 1.46, 10.36], "Si76": [7.76, 0.65, 11.7], "Fe110": [7.01, 1.34, 8.63]}}, {"charge": "−1", "unpaired_electrons": 5, "carriers": "on or beside the defect", "lowest_of_the_charges_tried_at_fermi_levels": "above 1.35 eV and below 5.30 eV", "formation_energy_in_r2scan_ev": 7.14, "correction_included_in_hse06_ev": 0.31, "bonds_of_the_added_Fe": "O at 1.84, O at 1.84, O at 1.84, N at 1.93 Å", "atoms_with_most_spin": [{"atom": "Fe110", "spin": 4.21}, {"atom": "O35", "spin": 0.2, "from_the_added_atom_angstrom": 1.8, "bonds": "Si at 1.58, Fe at 1.84 Å"}, {"atom": "O65", "spin": 0.16, "from_the_added_atom_angstrom": 1.8, "bonds": "Si at 1.59, Fe at 1.84 Å"}, {"atom": "O66", "spin": 0.16, "from_the_added_atom_angstrom": 1.8, "bonds": "Si at 1.57, Fe at 1.84 Å"}], "unpaired_electrons_tried_in_either_method": [1, 3, 5], "starts": {"HSE06": 1, "r²SCAN": 17}, "largest_force_ev_per_angstrom": 0.009, "relaxed_positions_of_atoms_that_moved_over_0.15_angstrom": {"N1": [2.76, 6.93, 1.81], "N6": [-0.02, 7.04, 7.8], "N14": [1.35, 7.2, 5.69], "N15": [8.45, 1.47, 7.38], "O22": [5.18, 10.36, 11.26], "O25": [6.91, 7.84, 7.76], "O26": [3.27, 10.38, 9.43], "O28": [4.41, 1.66, 6.12], "O29": [4.88, 10.5, 5.17], "O32": [6.33, 8.35, 10.21], "O33": [8.94, 1.2, 0.73], "O35": [6.14, 2.9, 8.29], "O41": [9.1, 6.55, 8.3], "O42": [7.04, 5.23, 7.49], "O44": [6.08, 8.57, 1.29], "O46": [6.33, 0.05, 3.22], "O49": [4.59, 8.72, 8.02], "O51": [6.28, 1.17, 0.99], "O52": [2.71, 6.13, 7.93], "O54": [8.68, 3.71, 8.82], "O55": [0.05, 9.99, 4.14], "O56": [10.67, 6.6, 5.18], "O57": [3.15, 10.72, 6.93], "O60": [2.0, 8.63, 7.96], "O65": [5.68, 0.03, 7.75], "O66": [7.51, 1.26, 10.2], "O68": [3.04, 8.81, -0.07], "O69": [10.01, 0.13, 5.8], "Si71": [4.62, 0.12, 6.57], "Si73": [10.34, 7.13, 9.17], "Si75": [7.83, 6.61, 7.3], "Si81": [2.01, 8.32, 1.07], "Si87": [7.1, 4.1, 8.68], "Si90": [3.25, 9.6, 8.06], "Si91": [3.59, 10.22, 10.97], "Si97": [1.65, 7.17, 7.39], "Si98": [5.7, 7.89, 8.8], "Si107": [6.29, 10.34, 4.44], "Fe110": [6.88, 1.23, 8.48]}}, {"charge": "−2", "unpaired_electrons": 4, "carriers": "on or beside the defect", "lowest_of_the_charges_tried_at_fermi_levels": "above 5.30 eV", "formation_energy_in_r2scan_ev": 12.06, "correction_included_in_hse06_ev": 1.33, "bonds_of_the_added_Fe": "O at 1.91, O at 1.92, O at 1.99, N at 2.07 Å", "atoms_with_most_spin": [{"atom": "Fe110", "spin": 3.67}], "unpaired_electrons_tried_in_either_method": [0, 2, 4], "starts": {"HSE06": 1, "r²SCAN": 15}, "largest_force_ev_per_angstrom": 0.028, "relaxed_positions_of_atoms_that_moved_over_0.15_angstrom": {"N1": [2.77, 6.92, 1.78], "N4": [11.12, 0.32, 2.37], "N6": [-0.03, 7.03, 7.8], "N14": [1.34, 7.2, 5.71], "N15": [8.48, 1.44, 7.37], "O22": [5.16, 10.37, 11.26], "O25": [6.88, 7.82, 7.74], "O26": [3.28, 10.4, 9.4], "O28": [4.38, 1.63, 6.13], "O29": [4.86, 10.52, 5.09], "O32": [6.33, 8.38, 10.18], "O33": [8.94, 1.15, 0.9], "O35": [6.07, 2.87, 8.3], "O39": [8.68, 2.0, 4.64], "O40": [6.58, 4.66, 10.11], "O41": [9.08, 6.56, 8.29], "O42": [7.01, 5.2, 7.48], "O44": [6.08, 8.57, 1.26], "O46": [6.35, 0.03, 3.17], "O49": [4.53, 8.64, 8.01], "O51": [6.27, 1.18, 0.97], "O52": [2.7, 6.14, 7.96], "O54": [8.66, 3.73, 8.78], "O55": [0.07, 9.91, 4.15], "O56": [10.67, 6.6, 5.19], "O57": [3.11, 10.66, 6.85], "O60": [1.97, 8.64, 7.99], "O63": [7.4, 10.98, 5.38], "O65": [5.62, -0.1, 7.71], "O66": [7.73, 1.38, 10.27], "O68": [3.03, 8.81, -0.11], "O69": [10.01, 0.12, 5.7], "O70": [4.93, 5.86, 0.34], "Si71": [4.6, 0.08, 6.54], "Si73": [10.32, 7.12, 9.17], "Si75": [7.8, 6.57, 7.3], "Si76": [7.78, 0.69, 11.65], "Si81": [2.02, 8.31, 1.05], "Si85": [5.15, 5.33, 10.38], "Si86": [9.45, 2.73, 7.78], "Si87": [7.05, 4.02, 8.66], "Si90": [3.24, 9.59, 8.03], "Si91": [3.58, 10.22, 10.93], "Si97": [1.64, 7.18, 7.42], "Si98": [5.69, 7.88, 8.79], "Si107": [6.29, 10.34, 4.41], "Fe110": [6.85, 1.07, 8.59]}}], "notes_on_the_results": {"warnings": ["HSE06 often shares a hole between two O in silica, as at five of our six sites of Al there, where spin resonance finds it on one."]}}